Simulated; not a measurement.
{"formula": "Sr3Ga2O5Cl2", "space_group": "P2_12_12_1", "property": "effective masses", "method": {"name": "r²SCAN without spin–orbit coupling or phonons, as the bare bands' conductivity masses, averaged over each edge's carriers at 300 K", "program": "The DFT code and BoltzTraP2 26.3.1", "known_error": "We have no test on bands as narrow as its holes', whose masses depend strongly on the functional, and whose real carriers often hop as small polarons, while in our tests the electrons' masses of 12 semiconductors were 8% off HSE06's."}, "notes": ["A carrier's mass is the harmonic mean over directions.", "The distance to the next band is the least at one k-point, among the states within 0.1 eV of the edge.", "A density-of-states mass gives the effective density of states at 300 K, and can lie under the conductivity mass where a band isn't parabolic.", "The remaining notes are on the crystal's structure and ground state.", "A measured crystal that otherwise matches it is reported with a distortion to a lower symmetry, which the calculated one lacks.", "The gap in r²SCAN is typically 20 to 30% too narrow, by our tests."], "caution": "Some of these results are doubtful; see the notes after them.", "structure": {"cell": {"a": 9.559, "b": 9.566, "c": 9.585}, "sites": [["Sr", "4a", 0.0007, 0.2253, 0.416], ["Sr", "4a", 0.0827, 0.9583, 0.7445], ["Sr", "4a", 0.2261, 0.5846, 0.4866], ["Ga", "4a", 0.095, 0.8931, 0.4049], ["Ga", "4a", 0.103, 0.0901, 0.1044], ["O", "4a", 0.011, 0.9687, 0.9923], ["O", "4a", 0.0311, 0.4871, 0.9894], ["O", "4a", 0.0316, 0.7218, 0.3417], ["O", "4a", 0.1587, 0.0221, 0.2775], ["O", "4a", 0.2346, 0.8403, 0.5294], ["Cl", "4a", 0.1731, 0.2668, 0.6844], ["Cl", "4a", 0.2139, 0.6577, 0.7979]], "relaxed_in": "r²SCAN", "starting_structure": "a measured one from the Crystallography Open Database"}, "values": {"electron_mass_mₑ": 0.41, "electron_density_of_states_mass_mₑ": 0.4, "effective_density_of_conduction_states_at_300_K_per_cm3": 6.3e+18, "conduction_bottom_at": "Γ", "distance_to_the_next_conduction_band_eV": 1.44, "hole_mass_mₑ": 14, "hole_masses_by_direction_mₑ": {"along c": 11, "along a": 15, "along b": 18}, "hole_density_of_states_mass_mₑ": 10, "effective_density_of_valence_states_at_300_K_per_cm3": 8.3e+20, "valence_top_at": "Γ", "distance_to_the_next_valence_band_eV": 0.0}, "ground_state": {"method": "r²SCAN", "program": "dft", "energy_above_hull_meV_per_atom": 0, "magnetic_order": "none"}, "notes_on_the_results": {"notes": ["A check of the slopes at some points suggests that the interpolation makes the holes about 11% too heavy.", "The remaining notes are on the crystal's structure and ground state.", "The crystal's relaxation began in space group P2_1 with 48 atoms in the primitive cell, and ended within 0.03 Å of the higher symmetry of space group P2_12_12_1."]}, "run_times": {"this_property": ["r²SCAN single point with band energies, 6 runs (48 atoms, 16 k-points): from 34 s (bands at 20 k-points) to 5.8 min (bands at 320 k-points) on 16 vCPUs (AMD EPYC), summing to 18 min.", "BoltzTraP2, band interpolation and Boltzmann transport (48 atoms, 21 bands, 339 irreducible k-points): 9 s on 4 vCPUs (AMD EPYC).", "Together these used 4.8 vCPU-hours."]}}